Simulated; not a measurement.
{"formula": "ScRh3Ga2", "space_group": "Cmmm", "property": "electric field gradients and quadrupole couplings", "method": {"name": "r²SCAN", "program": "dft", "known_error": "In our tests on 74 crystals, 83 quadrupole couplings of various elements lay typically 10% from the measured ones, and within 25% four times in five, though small ones can be far off."}, "notes": ["The gradients are for atoms at rest. Vzz is the tensor's principal value of largest size. A coupling is the size of eQVzz/h, for the isotope's tabulated quadrupole moment Q (Stone, IAEA, INDC(NDS)-0833, 2021). A site's number counts its element's sites in the structure's order."], "caution": "Some of these results are doubtful; see the notes after them.", "values": {"sites": {"Sc": {"Vzz_1e21_V_per_m2": -0.36, "asymmetry": 0.36, "isotope": "45Sc", "quadrupole_coupling_size_MHz": 1.94, "highest_NQR_line_MHz": 0.41}, "Rh1": {"Vzz_1e21_V_per_m2": -5.16, "asymmetry": 0.81}, "Rh2": {"Vzz_1e21_V_per_m2": -3.13, "asymmetry": 0.96}, "Ga": {"Vzz_1e21_V_per_m2": 1.24, "asymmetry": 0.53, "Vzz_axis": "along c", "isotope": "69Ga", "quadrupole_coupling_size_MHz": 5.13, "highest_NQR_line_MHz": 2.68}}}, "structure": {"cell": {"a": 4.26, "b": 12.729, "c": 3.183}, "sites": [["Sc", "2a", 0, 0, 0], ["Rh", "2c", 0.5, 0, 0.5], ["Rh", "4j", 0, 0.1726, 0.5], ["Ga", "4i", 0, 0.336, 0]], "relaxed_in": "r²SCAN", "starting_structure": "a calculated one from the Alexandria database"}, "ground_state": {"method": "r²SCAN", "program": "dft", "energy_above_hull_meV_per_atom": 30, "magnetic_order": "none"}, "notes_on_the_results": {"notes": ["By Löwdin's projections, Ga's p orbital along the axis of Vzz holds 0.73 electrons, and the two across it 0.78 each on average. These counts move charge from anions to cations, so they compare only between sites with like neighbours, and to about 0.03 electron. In our tests an imbalance of under 0.2 electron followed the gradient poorly.", "At Sc, Rh1 and Rh2, a coarser mesh of k-points may change the gradient by up to a quarter, or by 0.04 × 10²¹ V/m² where it is small.", "Where the asymmetry is near 1, Vzz's sign and axis say little.", "The remaining notes are on the crystal's structure and ground state.", "Another structure of this formula, one built by analogy with a form of ScRh₃In₂, in space group P-3m1, lies 27 meV per atom below the crystal."]}, "run_times": {"this_property": ["r²SCAN single point with electric field gradients (6 atoms, 4,800 k-points): 18 s on 16 vCPUs (AMD EPYC).", "r²SCAN single point with electric field gradients (6 atoms, 2,100 k-points): 30 s on 4 vCPUs (AMD EPYC).", "r²SCAN single point (6 atoms, 960 k-points): 26 s on 4 vCPUs (AMD EPYC).", "Together these used 8.5 vCPU-minutes."]}}